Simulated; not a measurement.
{"formula": "KMnBr5", "space_group": "P-1", "property": "magnetic ground state among collinear orders", "method": {"name": "r²SCAN+U+rVV10 (U = 1.7 eV on Mn)", "program": "dft", "known_error": "On oxides and halides with a U in our tests, it told rightly whether a magnet has a net moment or is an antiferromagnet in 158 of 184, missed measured ordered moments by 0.3 μB on average, and gave an order to 10 of 11 that really have none. Its competing phases and elements may have used any of our builds. Put on one zero, their energies agreed within 0.13 meV per atom in nine of ten, but about one magnetic run in fifty ended in another state."}, "notes": ["The moments are spins alone, and a site's is that within a sphere whose radius is about 0.4 of its atom's shortest bond.", "A label such as Mn1 counts that element's sites, in the structure's order.", "In our tests on five chlorides and bromides, the gap in r²SCAN with a U was up to 1.5 eV too narrow."], "caution": "Some of these results are doubtful; see the notes after them.", "structure": {"cell": {"a": 7.085, "b": 7.308, "c": 9.878, "alpha": 72.05, "beta": 72.97, "gamma": 63}, "sites": [["K", "2i", 0.3929, 0.4138, 0.3269], ["Mn", "1a", 0, 0, 0], ["Mn", "1b", 0, 0, 0.5], ["Br", "2i", 0.0751, 0.1025, 0.7319], ["Br", "2i", 0.0895, 0.6287, 0.6218], ["Br", "2i", 0.1921, 0.6289, 0.9896], ["Br", "2i", 0.3807, 0.9112, 0.3896], ["Br", "2i", 0.4342, 0.8753, 0]], "relaxed_in": "r²SCAN+U+rVV10 (U = 1.7 eV on Mn)", "starting_structure": "a calculated one from the Alexandria database"}, "values": {"magnetic_order": "ferromagnetic", "kind_of_order_is_decided_in_this_method": true, "net_moment_μB_per_formula_unit": 4.0, "magnetisation_T": 0.22, "site_moments_μB": {"Mn1": 3.99, "Mn2": 3.96, "Br1": -0.05, "Br2": -0.07, "Br4": -0.07, "Br3": -0.05}, "list_of_orders": [{"order": "parallel spins", "energy_meV_per_magnetic_atom": 0}, {"order": "spins opposed in none of the Mn1–Mn2 pairs at 4.94 Å, all of the Mn1–Mn1 pairs at 7.08 Å and all at 7.31 Å", "energy_meV_per_magnetic_atom": 3.0}, {"order": "spins opposed in none of the Mn1–Mn2 pairs at 4.94 Å, all of the Mn1–Mn1 pairs at 7.08 Å and none at 7.31 Å", "energy_meV_per_magnetic_atom": 4.4}, {"order": "spins opposed in all of the Mn1–Mn2 pairs at 4.94 Å, all of the Mn1–Mn1 pairs at 7.08 Å and all at 7.31 Å", "energy_meV_per_magnetic_atom": 19.2}]}, "ground_state": {"method": "r²SCAN+U+rVV10", "program": "dft", "energy_above_hull_meV_per_atom": 75}, "notes_on_the_results": {"notes": ["By their coarse meshes of k-points, the list's energies can be several meV off.", "The crystal's relaxation began in space group C2/c with 14 atoms in the primitive cell, and didn't keep that symmetry.", "This is the lowest state found from 28 collinear starts. The list's distances and energies, per Mn, are from rougher runs with fewer k-points, on one structure close to the final one. The list leaves out further states, from +8.6 up.", "Parallel spins gain 558 meV per Mn by a distortion that changes the crystal's symmetry, to which an opposed order led.", "The electrons with a U may settle in several states, and this is the lowest that a search found in this cell."]}}